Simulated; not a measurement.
{"film": "amorphous In–Ga oxide (In:Ga = 1:5)", "defect": "one added H", "method": "Plane-wave PAW DFT in VASP 6.6.1, with the potentials In_d, Ga_d_GW, Zn, O and H, at 450 eV, in a periodic amorphous cell of about 72 metal atoms, made self-consistent at the one k-point (¼, ¼, ¼). Each run begins with a rough one in PBEsol, which in a charged cell gives a BRMIX warning, as it starts from neutral atoms. Every run is a single point at a structure that r²SCAN relaxed in our DFT code, in a cell that a learned potential had quenched. A defect's structure is a minimum from a search about one site. It needn't be the lowest there, nor its charge the stable one. The cell has one defect for about 100 O, and a uniform background cancels any charge. Its O are matched to the perfect film's by the least movement, which also names any vacant site, and a distance from the defect is from the nearest of that site and its H. r²SCAN and LAK are meta-GGAs, and HSE06 is a screened hybrid. A shift is a core electron's binding energy, as XPS sees it, less its element's mean in the perfect cell. An initial-state shift has no hole, and is that of the depth of r²SCAN's 1s level, for the metals too. A shift with the hole comes from the cost in total energy of taking an electron from one atom's O 1s, In 3d, Ga 2p or Zn 2p shell and out of the cell, while the valence electrons relax, without spin, and the atoms and the other core electrons are held. That cost less the 1s level's depth is set against its mean over eight O, or two atoms of that metal, drawn at random from the perfect cell, and the difference is added to the initial-state shift. A defect's cell is aligned with the perfect one on the levels of the half of the atoms that lie furthest from the defect. The atoms described are any hydroxyl's O, the nearest metal to any H on metal and, where electrons are trapped, the nearby metal or pair of metals whose spheres gain most s electrons in r²SCAN. Beside an H, those must also match the metals that hold the electrons in our DFT code. If that leaves no O or no metal, the most changed one is added, which is that within 4 Å whose 1s level the defect moves most, up or down. In, Ga and Zn count as bonded to O within 2.65, 2.35 and 2.5 Å, and to H within 2.45, 2.2 and 2.25, and H to O within 1.3.", "film's_making": "The film is modelled by 8 cubic, periodic and stoichiometric cells of 180 atoms, with no surface and no hydrogen of their own. A learned potential cooled each from a melt, at 10 K/ps from 1,900 to 700 K, at no pressure. r²SCAN relaxed the cells to zero pressure, though a cube keeps a shear stress of about 1 GPa, and aged them: it put a vacancy (neutral, and +2) or a proton at each O, or a hydride beside each metal atom, relaxed, undid that and relaxed again, and kept any form that was over 0.04 eV lower with no O–O or metal–metal bond. A wider search can still find lower ones. A sputtered or ALD film isn't made so, and its structure may differ.", "known_errors": "An initial-state shift can have the wrong sign beside a defect: in our first 450 or so defects, r²SCAN's hole added 0.4 to 1.0 eV at a hydroxyl, and took 0.3 to 1.0 eV from a metal with trapped electrons, 0.2 ± 0.1 from a hydride's metal and 0.1 ± 0.2 from an O beside a vacancy. Beside a charged defect that was alone, with no free carriers, the shifts would be roughly 0.2 eV higher for each positive charge and lower for each negative one, which can be 100% of them, and that isn't added. The few drawn atoms leave the zero of the shifts with a hole unsure by about 0.04 eV, or 8% of a shift of 0.5 eV. In five defects' cells, a cutoff of 600 eV or four k-points moved r²SCAN's shifts by at most 0.01 eV, or 2% of their mean size. Between gases, such shifts were within about 5% of those of PySCF with all electrons, though each metal had only two or three gases. No larger cell was tried, and no second code has repeated a film.", "lab_check": "Against hydroxyls' measured O 1s shifts in eight crystalline hydroxides and oxyhydroxides, r²SCAN's were 14% (0.16 eV) off on average, mostly too small, which passes our bar of 25%. LAK's and HSE06's were 12% off. In amorphous InGaZnO₄, ZnGa₂O₄ and ZnAl₂O₄, seven separations of O 1s from a metal's line, less the same in that metal's own oxide, were 92% (0.23 eV) off in r²SCAN, which misses that bar, though the sources themselves scatter by 0.1 to 0.3 eV. The shifts of metal–metal bonds in GaSe and InSe had the right sign and were 33% too small, but are too few for a test. No shift at a vacancy or a hydride was checked.", "series": "XPS shifts: added H atoms in amorphous In–Ga oxide (In:Ga = 1:5)", "cell": {"name": "cell 4, site 110", "atoms_with_no_defect": "In12 Ga60 O108", "side_Å": 13.06, "film's_density_g/cm³": 5.5}, "charge": "+1", "hydrogen_is": "a hydroxyl", "atoms_within_4_Å_of_the_defect_or_described_below,_by_their_numbers_in_this_cell,_xyz_in_Å": "H 180: 0.00 0.00 0.00; O 110: 0.86 -0.07 -0.46; O 94: -1.20 1.34 0.75; Ga 43: 1.50 1.69 -0.77; O 87: -0.43 -1.39 1.96; Ga 56: 1.00 -1.81 -1.54; O 175: -0.93 -1.86 -1.55; Ga 16: -1.95 1.97 -0.78; O 177: -1.02 1.50 -2.26; Ga 55: 1.24 -0.85 2.51; O 119: -2.89 -0.88 0.35; In 10: -2.15 -0.10 2.17; Ga 33: -0.51 2.41 2.10; O 174: 1.27 1.95 2.31; Ga 52: -2.24 -2.39 -0.41; O 134: 0.86 3.23 0.00; Ga 58: 3.36 -0.56 0.08; In 2: -1.12 -0.47 -3.22; O 153: 2.88 -0.36 1.87; O 129: 3.28 1.24 -0.53; O 126: 2.92 -1.71 -1.28; O 111: 0.92 -1.39 -3.34; O 98: 1.77 2.08 -2.56; O 84: 1.21 -3.53 -0.83; Ga 25: -0.03 -3.40 2.00; O 135: -1.47 1.41 3.41", "about_this_form": ["The film doesn't go back once this defect is undone, so its changes include a lasting rearrangement."], "atoms": [{"line": "O 1s of atom 110", "is": "a hydroxyl's O", "neighbours_(and_how_many_O_each_metal_has)": "Ga at 1.90 Å (4 O), Ga at 2.06 Å (5 O); H at 0.977 Å", "from_the_defect_Å": 0.98, "in_the_perfect_film": "Ga at 1.88 Å (4 O), Ga at 1.98 Å (5 O), Ga at 2.18 Å (5 O)", "moved_from_there_Å": 0.57, "initial-state_shift_in_r²SCAN_eV": 0.93, "of_which_the_change_from_the_perfect_film_eV": 0.96, "shift_with_the_hole_eV": {"r²SCAN": 1.45, "LAK": 1.61, "HSE06": 1.45}}, {"line": "In 3d of atom 10", "is": "the most changed metal within 4 Å", "neighbours": "O at 2.07, 2.11, 2.16, 2.18, 2.24 and 2.24 Å; nearest metal Ga at 2.88 Å", "from_the_defect_Å": 3.06, "in_the_perfect_film": "O at 2.08, 2.13, 2.13, 2.13, 2.17 and 2.23 Å; nearest metal Ga at 2.86 Å", "moved_from_there_Å": 0.34, "initial-state_shift_in_r²SCAN_eV": -0.34, "of_which_the_change_from_the_perfect_film_eV": 0.32, "shift_with_the_hole_eV": {"r²SCAN": -0.33, "LAK": -0.33, "HSE06": -0.33}}], "other_atoms_within_4_Å": {"columns": "the atom (and its neighbours), its distance from the defect in Å, its initial-state shift in r²SCAN, and the change in that from the perfect film, in eV", "rows": ["O 94 (InGa2) 1.95 -0.10 0.14", "Ga 43 (4 O) 2.39 0.10 -0.04", "O 87 (InGa2) 2.44 -0.13 -0.03", "Ga 56 (5 O) 2.58 -0.30 0.12", "O 175 (InGa2) 2.60 -0.48 0.02", "Ga 16 (4 O) 2.88 -0.16 0.07", "O 177 (InGa2) 2.90 -0.01 0.03", "Ga 55 (4 O, was 5 O) 2.93 -0.18 -0.05", "O 119 (InGa2) 3.04 -0.23 0.01", "Ga 33 (4 O) 3.24 -0.31 0.01", "O 174 (InGa2, was InGa3) 3.28 -0.16 -0.28", "Ga 52 (4 O) 3.30 0.12 -0.01", "O 134 (InGa2) 3.34 -0.02 -0.21", "Ga 58 (4 O, was 5 O) 3.41 -0.34 0.16", "In 2 (6 O) 3.44 -0.21 -0.02", "O 153 (InGa2) 3.45 -0.17 0.29", "O 129 (InGa2) 3.54 -0.20 0.17", "O 126 (Ga3) 3.61 -0.35 0.31", "O 111 (InGa2) 3.73 -0.37 0.09", "O 98 (InGa2) 3.74 -0.08 -0.03", "O 84 (InGa2) 3.83 -0.17 -0.01", "Ga 25 (5 O, was 4 O) 3.94 0.22 -0.17", "O 135 (InGa2) 3.97 -0.27 0.26"]}, "initial-state_shifts_in_r²SCAN_of_the_cell's_107_O_other_than_a_hydroxyl's": {"mean_change_from_the_perfect_film_of_the_14_within_4_Å_eV": 0.05, "greatest_eV": {"here": 1.15, "at_the_same_sites_in_the_perfect_film": 1.01}, "number_over_+0.8_eV": {"here": 4, "at_the_same_sites_in_the_perfect_film": 3}}, "rough_addition_to_the_shifts_beside_the_defect_if_it_were_alone,_with_no_background_or_free_carriers,_as_a_point_charge_in_the_film's_calculated_static_permittivity_eV": 0.22, "mean_seconds_for_one_hole_on_16_vCPUs,_with_the_last_two_starting_from_r²SCAN's_orbitals": {"the start in PBEsol": 302, "r²SCAN": 376, "LAK": 488, "HSE06": 2629}, "run_times": ["r²SCAN ground state, with core levels and field gradients, in VASP, 2 runs (180 to 181 atoms): 614 to 686 s each on 16 vCPUs (Intel Xeon).", "single points with a core hole in r²SCAN, then LAK, then HSE06, in VASP, 2 runs (181 atoms): 3,167 to 4,427 s each on 16 vCPUs (Intel Xeon).", "LAK ground state, with core levels and field gradients, in VASP (181 atoms): 647 s on 16 vCPUs (AMD EPYC).", "HSE06 ground state, with core levels and field gradients, in VASP (181 atoms): 2,475 s on 16 vCPUs (Intel Xeon)."]}